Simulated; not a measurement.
{"formula": "Na2TlCrF8", "space_group": "Cmmm", "property": "relaxed structure and formation energy", "method": {"name": "r²SCAN+U (U = 1 eV on Cr)", "program": "our DFT code", "known_error": "On oxides and halides with a U in our tests, it missed measured formation enthalpies by 0.03 eV per atom and volumes by 1% on average. Its competing phases and elements may have used any of our builds. Put on one zero, their energies agreed within 0.13 meV per atom in nine of ten, but about one magnetic run in fifty ended in another state."}, "notes": ["A learned potential took the relaxation's first steps, and DFT finished it. No distortion of lower symmetry was looked for, except any that an order of spins or orbitals brings, so the crystal may be unstable against one.", "The values with spin–orbit coupling rest on a further run, with no atom moved and the spins started along c. All the others leave it out. In our tests on six compounds, our DFT code and VASP differed by 0.01 eV per atom on average in the coupling's effect on the formation energy.", "The hull is built from a list of measured and predicted phases of these elements, in the same method. Most of those were relaxed by a learned potential and then loosely by DFT, which in a few left the potential's cell as it was.", "The energies of the metals with a U, and of O₂, F₂ and Cl₂, each have a shift that is fitted to measured formation enthalpies.", "In our tests on fluorides of Cr and Co, the method favoured the metal's higher valence by about 0.2 eV per metal atom, which bears on the energy above the hull.", "A label such as F1 counts that element's sites, in the structure's order.", "The formation energy is relative to bcc Na, hcp Tl, Cr's fitted energy and F₂'s fitted energy.", "Our list of phases has no other structure of this formula, so none was compared.", "Its gap is called direct or indirect in the zone of the magnetic cell, which is twice as large as the crystal's primitive cell and folds its bands.", "In our tests on five chlorides and bromides, the gap in r²SCAN with a U was up to 1.5 eV too narrow. We have tested no fluoride, whose gap may be several eV too narrow.", "r²SCAN+U can choose the wrong magnetic order, or give one to a crystal that really has none."], "caution": "Some of these results are doubtful; see the notes after them.", "values": {"formation_energy_eV_per_atom": -2.708, "energy_above_hull_meV_per_atom": 24, "band_gap_eV": 1.8, "gap_is_direct": false, "least_direct_gap_eV": 1.87, "density_g_per_cm3": 4.56, "volume_Å3_per_atom": 13.77, "magnetic_order": "antiferromagnetic", "kind_of_order_is_decided_in_this_method": false, "net_moment_μB_per_formula_unit": 0.0, "formation_energy_with_spin_orbit_eV_per_atom": -2.697, "band_gap_with_spin_orbit_eV": 1.81, "dimensions_of_bonding": 3, "is_polar": false, "nearest_neighbours_Å": {"Cr–F": 1.88, "Tl–F": 2.07, "Na–F": 2.22}, "neighbours": {"Na": "6 F (2 at 2.22, 2 at 2.27 and 2 at 2.29 Å) [NaF₆ octahedron, angles 76 to 96°]", "Tl": "6 F (2 at 2.07 and 4 at 2.26 Å) [TlF₆ octahedron, angles 69 to 111°]", "Cr": "6 F (2 at 1.88 and 4 at 1.95 Å) [CrF₆ octahedron, angles 83 to 97°]", "F1": "1 Tl at 2.07 Å and 2 Na at 2.27 Å", "F2": "1 Cr at 1.88 Å and 2 Na at 2.22 Å", "F3": "1 Cr at 1.95 Å, 1 Tl at 2.26 Å and 1 Na at 2.29 Å"}, "shortest_distances_of_other_pairs_Å": {"Na–Na": 3.09, "Tl–Cr": 3.32, "Na–Cr": 3.8, "Na–Tl": 3.9}, "lowest_mixture_of_other_formulas": [{"formula": "NaCrF4", "space_group": "P2_1/c", "share_of_atoms": 0.5, "formation_energy_eV_per_atom": -3.074, "structure_is_from": "the Materials Project"}, {"formula": "NaTlF4", "space_group": "P4/mmm", "share_of_atoms": 0.5, "formation_energy_eV_per_atom": -2.391, "structure_is_by_analogy": true}], "energy_above_that_mixture_meV_per_atom": 24}, "structure": {"cell": {"a": 6.944, "b": 7.16, "c": 6.649}, "sites": [["Na", "4k", 0, 0, 0.2678], ["Tl", "2b", 0.5, 0, 0], ["Cr", "2c", 0.5, 0, 0.5], ["F", "4g", 0.202, 0, 0], ["F", "4h", 0.2297, 0, 0.5], ["F", "8n", 0, 0.3203, 0.2801]], "relaxed_in": "r²SCAN+U (U = 1 eV on Cr)", "before_relaxation": {"source": "a calculated one from the Alexandria database", "space_group": "Cmmm", "cell": {"a": 7.067, "b": 7.362, "c": 6.762}, "sites": [["Na", "4k", 0, 0, 0.2673], ["Tl", "2b", 0.5, 0, 0], ["Cr", "2c", 0.5, 0, 0.5], ["F", "4g", 0.2032, 0, 0], ["F", "4h", 0.2294, 0, 0.5], ["F", "8n", 0, 0.3219, 0.2789]]}}, "notes_on_the_results": {"notes": ["The lowest orders that were compared lie within 1 meV per magnetic atom of each other, so in this method the crystal would order only below about 10 K, if at all, unless other pairs of spins couple more strongly.", "Through its 6 F, Na shares edges with 2 Na, and corners with 4 Tl and 4 Cr. Through its 6 F, Tl shares edges with 2 Cr, and corners with 8 Na. Through its 6 F, Cr shares edges with 2 Tl, and corners with 8 Na.", "The relaxed crystal is itself among the listed phases, one from Alexandria.", "The magnetic order is undecided, since the lowest states are too close to rank with confidence.", "The gap depends on the order: in r²SCAN+U and on the same k-points, another state, with a net moment of 3.0 μB per formula unit, has a gap that is 0.08 eV narrower.", "Occupations of the d shells' natural orbitals, out of 1 for each spin, with U = 1 eV on Cr: Cr, majority 0.98, 0.97 × 2, 0.26, 0.22 and minority 0.21, 0.18, 0.10, 0.09, 0.06."]}, "run_times": {"relaxation_and_ground_state": ["The learned potential PET-OMat, first guess at the structure, which DFT may not use (12 atoms): 10 s on 4 vCPUs (Intel Xeon).", "Our DFT code, r²SCAN+U single point, 10 runs: from 7 s (12 atoms, 32 k-points, light settings) to 36 s (24 atoms, 128 k-points, spin-polarised) on 4 vCPUs, summing to 2.5 min.", "Our DFT code, r²SCAN+U relaxation (12 atoms, 60 k-points, spin-polarised, 6 steps): 16 s on 4 vCPUs (AMD EPYC 9R45).", "Our DFT code, r²SCAN+U single point with band energies, 3 runs (24 atoms, spin-polarised): from 21 s (16 k-points, bands at 10 k-points) to 59 s (128 k-points, bands at 38 k-points) on 4 vCPUs, summing to 1.7 min.", "Our DFT code, r²SCAN+U+SOC single point with band energies (24 atoms, 16 k-points, bands at 10 k-points): 2.9 min on 4 vCPUs (AMD EPYC 9R45).", "Together these used 30 vCPU-minutes."]}}